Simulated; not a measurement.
{"formula": "SiC", "space_group": "F-43m", "property": "sound speeds, the Debye temperature, and rough estimates of the thermal conductivity", "method": {"name": "Christoffel's equation for sound, starting from the crystal as relaxed in OFR2", "program": "VASP 6.6.1", "run_in": "OFR2", "by_quantity": ["Debye temperature, longitudinal speed of sound, transverse speed of sound: OFR2, from the elastic constants"], "in_general": "The elastic constants, from strained cells in the ground state's own method, give the speeds and the Debye temperature. Cahill's model gives the conductivity of a glass, and Slack's formula a rough one for the crystal, with no scattering calculated and the anharmonicity guessed from Poisson's ratio. In our test on 51 measured crystals, with r²SCAN's elastic constants, Slack's was typically off by a factor of 2.6, either way. The ground state's own program gives the stresses. Our own scripts fit the elastic constants to them, and apply the published formulas."}, "values": {"longitudinal_sound_speed_of_a_polycrystal_in_km/s": 12.1, "shear_sound_speed_of_a_polycrystal_in_km/s": 7.69, "Debye_mean_of_the_sound_speeds_in_km/s": 8.38, "highest_sound_speed_in_any_direction_in_km/s": 13.01, "lowest_sound_speed_in_any_direction_in_km/s": 6.37, "acoustic_impedance_of_a_polycrystal_in_MRayl": 38.6, "Debye_temperature_from_the_elastic_constants_in_K": 1142, "least_lattice_thermal_conductivity_at_300_K_by_Cahill's_model_in_W/(m_K)": 1.71, "lattice_thermal_conductivity_at_300_K_by_Slack's_formula_in_W/(m_K)": 347.6}, "structure": {"cell": {"a": 4.37}, "sites": [["Si", "4a", 0, 0, 0], ["C", "4c", 0.25, 0.25, 0.25]], "relaxed_in": "OFR2", "starting_structure": "a measured one from the Crystallography Open Database"}, "notes_on_the_results": {"notes": ["Sound, from the elastic constants by VASP's OFR2: in a polycrystal 12.10 km/s lengthwise and 7.69 in shear, from a bulk modulus of 216 GPa, a shear modulus of 189 GPa and a density of 3.19 g/cm³. Its acoustic impedance is 38.6 MRayl.", "The three waves' speeds in km/s are 11.03, 8.73 and 8.73 along a. Over all directions they range from 6.37 to 13.01.", "Debye temperature: 1142 K, from a mean speed of 8.38 km/s, which is over the single crystal's directions and weights the slowest waves most.", "Cahill's model gives 1.71 W/(m K) at 300 K for the conductivity that its lattice would have as a glass, which is roughly the least that it could have.", "Slack's formula gives 350 W/(m K) at 300 K, for 2 atoms in the primitive cell and a Grüneisen parameter of 1.15, which is only guessed from Poisson's ratio, 0.16. No scattering of phonons was calculated."]}, "run_times": {"this_calculation": ["The learned potential PET-OMat, finite-difference Hessian to precondition DFT's relaxation, 2 runs (2 atoms): 10 to 11 s each on 4 vCPUs (AMD EPYC).", "VASP, OFR2 relaxation in a fixed cell for the elastic constants, 2 runs (2 atoms, 10×10×10 k-mesh): 25 s (2 steps) and 39 s (3 steps) on 4 vCPUs.", "Together these used 5.7 vCPU-minutes."]}}